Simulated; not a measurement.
{"formula": "Hf4ZnC2P", "space_group": "P-6m2", "property": "electric field gradients and quadrupole couplings", "method": {"name": "r²SCAN", "program": "dft", "known_error": "In our tests on 74 crystals, 83 quadrupole couplings of various elements lay typically 10% from the measured ones, and within 25% four times in five, though small ones can be far off."}, "notes": ["The gradients are for atoms at rest. Vzz is the tensor's principal value of largest size. A coupling is the size of eQVzz/h, for the isotope's tabulated quadrupole moment Q (Stone, IAEA, INDC(NDS)-0833, 2021). A site's number counts its element's sites in the structure's order.", "Spin–orbit coupling is left out, which can move the gradients at and beside Hf. In our tests it moved some heavy elements' by next to nothing, and Bi's in Bi₂Se₃ by over half."], "caution": "Some of these results are doubtful; see the notes after them.", "structure": {"cell": {"a": 3.344, "c": 13.006}, "sites": [["Hf", "2g", 0, 0, 0.3638], ["Hf", "2h", "1/3", "2/3", 0.1705], ["Zn", "1a", 0, 0, 0], ["C", "2i", "2/3", "1/3", 0.2657], ["P", "1d", "1/3", "2/3", 0.5]], "relaxed_in": "r²SCAN", "starting_structure": "a calculated one from the Open Quantum Materials Database"}, "values": {"sites": {"Hf1": {"Vzz_1e21_V_per_m2": -4.05, "asymmetry": 0.0, "isotope": "177Hf", "quadrupole_coupling_size_MHz": 330, "highest_NQR_line_MHz": 70.7}, "Hf2": {"Vzz_1e21_V_per_m2": 9.09, "asymmetry": 0.0, "isotope": "177Hf", "quadrupole_coupling_size_MHz": 740, "highest_NQR_line_MHz": 159}, "Zn": {"Vzz_1e21_V_per_m2": -12.2, "asymmetry": 0.0, "Vzz_axis": "along c", "isotope": "67Zn", "quadrupole_coupling_size_MHz": 35.9, "highest_NQR_line_MHz": 10.8}, "C": {"Vzz_1e21_V_per_m2": 0.18, "asymmetry": 0.0}, "P": {"Vzz_1e21_V_per_m2": -0.23, "asymmetry": 0.0}}}, "ground_state": {"method": "r²SCAN", "program": "dft", "energy_above_hull_meV_per_atom": 98, "magnetic_order": "none"}, "notes_on_the_results": {"notes": ["At Hf1, Hf2, C and P, a coarser mesh of k-points may change the gradient by up to a quarter, or by 0.04 × 10²¹ V/m² where it is small."]}, "run_times": {"this_property": ["r²SCAN single point with electric field gradients (8 atoms, 4,032 k-points): 21 s on 16 vCPUs (AMD EPYC).", "r²SCAN single point with electric field gradients (8 atoms, 1,805 k-points): 48 s on 4 vCPUs (AMD EPYC).", "Together these used 8.8 vCPU-minutes."]}}